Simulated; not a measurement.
{"formula": "Y3Zn2Ga9", "space_group": "Immm", "property": "plasma frequency and Fermi velocity", "method": {"name": "r²SCAN", "program": "The DFT code and BoltzTraP2 26.3.1", "known_error": "In our tests on 28 metals, its plasma frequencies missed the measured ones by 13% in the median and were mostly too high, most of all in the magnets Fe and FeSn, at 1.7 and 2.6 times the measured."}, "notes": ["BoltzTraP2 interpolated the bands from 2392 irreducible k-points. The sums over the Fermi surface are at 300 K, without spin–orbit coupling. The plasma frequency is Drude's, unscreened. All electrons are taken to have one mean free path λ, which isn't calculated. Correlations that make electrons heavier are left out."], "values": {"plasma_frequency_eV": 4.34, "rms_fermi_velocity_1e5_m_per_s": 7.5, "resistivity_times_mean_free_path_1e-16_ohm_m2": 21.4, "lowest_plasma_frequency_eV": 4.13, "highest_plasma_frequency_eV": 4.45, "resistivity_times_mean_free_path_along_best_axis_1e-16_ohm_m2": 19.4, "resistivity_times_mean_free_path_along_worst_axis_1e-16_ohm_m2": 23.3}, "structure": {"cell": {"a": 4.17, "b": 9.971, "c": 12.382}, "sites": [["Y", "2a", 0, 0, 0], ["Y", "4i", 0, 0, 0.3212], ["Zn", "4h", 0, 0.217, 0.5], ["Ga", "2d", 0.5, 0, 0.5], ["Ga", "8l", 0, 0.2745, 0.14], ["Ga", "8l", 0, 0.3743, 0.3373]], "relaxed_in": "r²SCAN", "starting_structure": "a calculated one from the Alexandria database"}, "ground_state": {"method": "r²SCAN", "program": "dft", "energy_above_hull_meV_per_atom": 26, "magnetic_order": "none"}, "notes_on_the_results": {"notes": ["The plasma frequency is 4.45 eV along c, 4.45 along a and 4.13 along b, with a root mean square of 4.34. On their own k-mesh, these sums have 0.24 states per eV and atom at the Fermi level.", "The resistivity times λ is 19.4 × 10⁻¹⁶ Ω m² along a, 22.0 along c and 23.3 along b, with a harmonic mean of 21.4."]}, "run_times": {"this_property": ["r²SCAN single point with band energies, 10 runs (14 atoms, 160 k-points): from 8 s (bands at 60 k-points) to 66 s (bands at 1,196 k-points) on 16 vCPUs, summing to 5.4 min.", "BoltzTraP2, band interpolation and Boltzmann transport, 5 runs (14 atoms): from 6 s (6 bands, 60 irreducible k-points) to 50 s (7 bands, 2,392 irreducible k-points) on 4 vCPUs (AMD EPYC), summing to 87 s.", "Together these used 92 vCPU-minutes."]}}